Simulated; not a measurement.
{"formula": "Ba3Ca2Sb3", "space_group": "P6_3/mcm", "property": "magnetic ground state among collinear orders", "method": {"name": "r²SCAN+rVV10", "program": "dft", "known_error": "On insulators without a U in our tests, it told rightly whether a magnet has a net moment or is an antiferromagnet in 124 of 135, missed measured ordered moments by 0.4 μB on average, and gave an order to 9 of 22 that really have none. Its competing phases and elements may have used any of our builds. Put on one zero, their energies agreed within 0.13 meV per atom in nine of ten, but about one magnetic run in fifty ended in another state."}, "notes": ["The moments are spins alone, and a site's is that within a sphere whose radius is about 0.4 of its atom's shortest bond.", "The values leave out spin–orbit coupling."], "caution": "Some of these results are doubtful; see the notes after them.", "values": {"magnetic_order": "antiferromagnetic", "kind_of_order_is_decided_in_this_method": true, "net_moment_μB_per_formula_unit": 0.0, "site_moments_μB": {"Ba": [0.06, -0.06, 0.0]}, "list_of_orders": [{"order": "the ground state's order (spins opposed in 2/3 of the Ba–Ba pairs at 6.38 Å and all at 7.27 Å)", "energy_meV_per_magnetic_atom": -4.3}, {"order": "spins opposed in 2/3 of the Ba–Ba pairs at 6.00 Å, 2/3 at 6.38 Å and none at 7.27 Å", "energy_meV_per_magnetic_atom": -3.8}, {"order": "spins opposed in none of the Ba–Ba pairs at 6.38 Å and all at 7.27 Å", "energy_meV_per_magnetic_atom": -1.2}, {"order": "parallel spins", "energy_meV_per_magnetic_atom": 0}]}, "structure": {"cell": {"a": 9.722, "c": 7.269}, "sites": [["Ba", "6g", 0.2547, 0, 0.25], ["Ca", "4d", "1/3", "2/3", 0], ["Sb", "6g", 0.6041, 0, 0.25]], "relaxed_in": "r²SCAN+rVV10", "starting_structure": "a calculated one from the Alexandria database"}, "ground_state": {"method": "r²SCAN+rVV10", "program": "dft", "energy_above_hull_meV_per_atom": 64}, "notes_on_the_results": {"notes": ["By their coarse meshes of k-points, the list's energies can be several meV off.", "Spins are parallel out to 4.29 Å, and opposed in 2/3 of the Ba–Ba pairs at 6.38 Å and in all at 7.27 Å. Each spin is spread over several atoms or lies between them. The spin density's absolute value adds up to 0.89 μB per formula unit, and the moments within atomic spheres, without their signs, to 0.10. The state that counts as parallel spins has a net moment of 1.00 μB per formula unit. DFT often gives a metal weak moments that the real one lacks, so this one's may not be real.", "This is the lowest state found from 14 collinear starts. The list's distances and energies, per magnetic atom, are from rougher runs with fewer k-points, on the structure relaxed from parallel spins. With the two compared states relaxed and with the full k-points, this state lies 4.1 meV per magnetic atom below parallel spins. Most of the moment lies outside the spheres of the atoms that count as magnetic, so these energies aren't couplings between those atoms' spins. The list leaves out the starts that lost their opposed spins, or that were compared only on other k-points. On the structure relaxed from parallel spins, this order lies 4.0 meV per magnetic atom below them with the full k-points, and 4.0 below them with a finer mesh. The atoms that count as magnetic here are half of the Ba.", "The ground state's band edges weren't searched for again with spin–orbit coupling, so its gap with that may be too wide."]}}